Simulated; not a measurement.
{"formula": "InGa5Sn4", "space_group": "P4/mmm", "property": "plasma frequency and Fermi velocity", "method": {"name": "r²SCAN", "program": "The DFT code and BoltzTraP2 26.3.1", "known_error": "In our tests on 28 metals, its plasma frequencies missed the measured ones by 13% in the median and were mostly too high, most of all in the magnets Fe and FeSn, at 1.7 and 2.6 times the measured."}, "notes": ["BoltzTraP2 interpolated the bands from 3996 irreducible k-points. The sums over the Fermi surface are at 300 K, without spin–orbit coupling. The plasma frequency is Drude's, unscreened. All electrons are taken to have one mean free path λ, which isn't calculated. Correlations that make electrons heavier are left out.", "The remaining notes are on the crystal's structure and ground state.", "r²SCAN puts grey tin, the reference for Sn, about 0.1 eV per atom too far below white tin, the metal (against the real difference in Mehl et al., arXiv:2010.07168). So a metal's formation energy can be about 0.1 eV too high for each Sn atom, as our fit to measured intermetallics also finds, with a wide scatter. That changes its energy above the hull only where elemental Sn is a competing phase."], "values": {"plasma_frequency_eV": 10.03, "rms_fermi_velocity_1e5_m_per_s": 14.0, "resistivity_times_mean_free_path_1e-16_ohm_m2": 7.17, "lowest_plasma_frequency_eV": 9.9, "highest_plasma_frequency_eV": 10.1, "resistivity_times_mean_free_path_along_best_axis_1e-16_ohm_m2": 7.0, "resistivity_times_mean_free_path_along_worst_axis_1e-16_ohm_m2": 7.53}, "structure": {"cell": {"a": 3.764, "c": 16.018}, "sites": [["In", "1a", 0, 0, 0], ["Ga", "1d", 0.5, 0.5, 0.5], ["Ga", "2h", 0.5, 0.5, 0.1036], ["Ga", "2h", 0.5, 0.5, 0.2989], ["Sn", "2g", 0, 0, 0.2], ["Sn", "2g", 0, 0, 0.3986]], "relaxed_in": "r²SCAN", "starting_structure": "a calculated one from the Alexandria database"}, "ground_state": {"method": "r²SCAN", "program": "dft", "energy_above_hull_meV_per_atom": 201, "magnetic_order": "none"}, "notes_on_the_results": {"notes": ["The plasma frequency is 10.10 eV in the ab plane and 9.90 along c, with a root mean square of 10.03. On their own k-mesh, these sums have 0.45 states per eV and atom at the Fermi level.", "The resistivity times λ is 7.00 × 10⁻¹⁶ Ω m² in the ab plane and 7.53 along c, with a harmonic mean of 7.17."]}, "run_times": {"this_property": ["r²SCAN single point with band energies (10 atoms, 256 k-points, bands at 44 k-points): 19 s on 4 vCPUs (AMD EPYC).", "r²SCAN single point with band energies, 12 runs (10 atoms, 256 k-points): from 9 s (bands at 108 k-points) to 42 s (bands at 1,332 k-points) on 16 vCPUs (AMD EPYC), summing to 4.7 min.", "BoltzTraP2, band interpolation and Boltzmann transport, 5 runs (10 atoms): from 17 s (13 bands, 225 irreducible k-points) to 49 s (13 bands, 1,467 irreducible k-points) on 4 vCPUs (AMD EPYC), summing to 2.5 min.", "BoltzTraP2, band interpolation and Boltzmann transport (10 atoms, 13 bands, 3,996 irreducible k-points): 1.7 min on 32 vCPUs (AMD EPYC).", "Together these used 2.4 vCPU-hours."]}}